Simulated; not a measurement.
{"formula": "MgCo5Ga4", "space_group": "P4/mmm", "property": "magnetic ground state among collinear orders", "method": {"name": "r²SCAN", "program": "dft", "known_error": "On metals of V to Ni other than oxides and halides in our tests, it told rightly whether a magnet has a net moment or is an antiferromagnet in 82 of 96, made strong magnets' net moments 14% too large on average, and gave moments to 13 of 22 that have no magnetic order. Its competing phases and elements may have used any of our builds. Put on one zero, their energies agreed within 0.13 meV per atom in nine of ten, but about one magnetic run in fifty ended in another state."}, "notes": ["The moments are spins alone, and a site's is that within a sphere whose radius is about 0.4 of its atom's shortest bond.", "A label such as Co1 counts that element's sites, in the structure's order.", "r²SCAN puts the magnetic metals Cr, Fe and Co too low in energy beside many of their compounds, so one that has been made can seem unstable, most of all where that element is among its competing phases.", "Plain r²SCAN's moments in the antiferromagnetic metals that we tested were about right where the measured ones are large, but 1 to 2 μB too high where those are about 2 μB or less. Plain r²SCAN also gives moments, small or large, to many metals that have no magnetic order."], "caution": "Some of these results are doubtful; see the notes after them.", "structure": {"cell": {"a": 2.91, "c": 14.324}, "sites": [["Mg", "1a", 0, 0, 0], ["Co", "1d", 0.5, 0.5, 0.5], ["Co", "2h", 0.5, 0.5, 0.1145], ["Co", "2h", 0.5, 0.5, 0.3058], ["Ga", "2g", 0, 0, 0.2043], ["Ga", "2g", 0, 0, 0.4018]], "relaxed_in": "r²SCAN", "starting_structure": "a calculated one from the Alexandria database"}, "values": {"magnetic_order": "antiferromagnetic", "kind_of_order_is_decided_in_this_method": true, "net_moment_μB_per_formula_unit": 0.0, "site_moments_μB": {"Co1": [0.83, -0.83], "Co2": [1.05, -1.05], "Co3": [0.88, -0.88]}, "list_of_orders": [{"order": "the ground state's order (spins opposed in all of the Co2–Co3 pairs at 2.73 Å, all of the Co1–Co3 pairs at 2.78 Å, half of the Co1–Co1 pairs at 2.89 Å and all of the Co2–Co2 pairs at 3.25 Å)", "energy_meV_per_magnetic_atom": -23}, {"order": "spins opposed in all of the Co2–Co3 pairs at 2.73 Å, all of the Co1–Co3 pairs at 2.78 Å, half of the Co1–Co1 pairs at 2.89 Å and none of the Co2–Co2 pairs at 3.25 Å (0.7 μB on Co)", "energy_meV_per_magnetic_atom": -21}, {"order": "spins opposed in all of the Co2–Co3 pairs at 2.73 Å, none of the Co1–Co3 pairs at 2.78 Å, half of the Co1–Co1 pairs at 2.89 Å and all of the Co2–Co2 pairs at 3.25 Å", "energy_meV_per_magnetic_atom": -16.4}, {"order": "spins opposed in all of the Co2–Co3 pairs at 2.73 Å, none of the Co1–Co3 pairs at 2.78 Å, none of the Co1–Co1 pairs at 2.89 Å and none of the Co2–Co2 pairs at 3.25 Å (0.4 μB on Co)", "energy_meV_per_magnetic_atom": 0}]}, "ground_state": {"method": "r²SCAN", "program": "dft", "energy_above_hull_meV_per_atom": 60}, "notes_on_the_results": {"notes": ["By their coarse meshes of k-points, the list's energies can be several meV off.", "Spins are opposed in all of the Co2–Co3 pairs at 2.74 Å and in all of the Co1–Co3 pairs at 2.78 Å.", "This is the lowest state found from 30 collinear starts. The list's distances and energies, per Co, are from rougher runs with fewer k-points, on the structure relaxed from parallel spins. With the two compared states relaxed and with the full k-points, this state lies 35 meV per Co below parallel spins. The list leaves out further states, from −15.3 up.", "In its magnetic order, a distortion strains the crystal by up to 2.0%, which is averaged out in the structure that is given.", "In the relaxed state with parallel spins, an ion's moment is under half of its size here, so that difference isn't a coupling of the spins."]}}